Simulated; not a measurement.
{"series": "Single impacts of Ar at 75 eV on Si(100), along the normal, aimed at a point 0.1 Å from the highest atom of the first element in the host's formula", "what_changes": "the surface's ending or coverage, and with it the atoms at the aim", "about": "These values are gathered from the members' own records, and the series may have further members that aren't given here. A pair of members is compared in the methods that have both. The methods disagree on it if two put it in opposite orders, each by more than any stated margin, and it's otherwise too close to tell if one is within that margin. Signs are counted likewise. A percentage is null where the mean size is within the margin. Agreement between methods doesn't show that they're right.", "quantities": [{"quantity": "the share of its energy that the projectile takes away, in %", "methods_and_checks": ["Each value is from one trajectory of a neutral atom into a slab at rest, by Born–Oppenheimer dynamics in VASP in the functional that is named. It hasn't been checked against measurements. The periodic cells are small, which can change what leaves and the damage. Such cells were tested against much larger ones with Ar, on a learned potential. Where either cell lost an atom off its top, both lost as many in about 70%. The counts of broken bonds differed by 28% of their mean. Bonds are judged by distance."], "members": [{"member": "Si(100)-(2×1), with one Br on each dimer atom", "note": "It's left out, since recoils collided across the periodic cell's side. Its own record lists a doubt."}, {"member": "Si(100)-(2×1), with one Cl on each dimer atom", "note": "In r²SCAN: The Ar is reflected, and keeps 1.41 eV (1.9% of its energy). Knocked off the top: Cl. Once relaxed, atoms of the slab that have moved by over 1 Å: 3 Si and 1 Cl (the deepest began 6.6 Å beneath the host's top), of which 1 took a like atom's place. The furthest move is 10.45 Å. Bonds between its remaining atoms that are broken: 9 Si–Si and 1 Si–Cl. New ones: 8 Si–Si and 2 Si–Cl (2.14 to 2.48 Å). Its own record lists a doubt.", "r²SCAN": 1.9}, {"member": "Si(100)-(2×1), with one F on each dimer atom", "note": "In r²SCAN: The Ar is reflected, and keeps 1.52 eV (2.0% of its energy). Nothing else leaves within 557 fs. Once relaxed, atoms of the slab that have moved by over 1 Å: 11 Si and 5 F (the deepest began 5.3 Å beneath the host's top), of which 1 took a like atom's place. The furthest move is 11.54 Å. Bonds between its remaining atoms that are broken: 23 Si–Si and 2 Si–F. New ones: 25 Si–Si and 3 Si–F (1.64 to 2.77 Å). Its own record lists a doubt.", "r²SCAN": 2.0}, {"member": "bare Si(100), with buckled dimers (p(2×2))", "note": "In r²SCAN: The Ar is reflected, and keeps 1.14 eV (1.5% of its energy). Nothing else leaves within 456 fs. Once relaxed, atoms of the slab that have moved by over 1 Å: 8 Si (the deepest began 8.3 Å beneath the host's top), of which 2 took a like atom's place. The furthest move is 5.48 Å. Bonds between its remaining atoms that are broken: 15 Si–Si. New ones: 26 Si–Si (2.26 to 2.76 Å). Its own record lists a doubt.", "r²SCAN": 1.5}, {"member": "bare Si(100), with buckled dimers (p(2×2)), after adding 13.5 F per nm²", "note": "In r²SCAN: The Ar is reflected, and keeps 1.37 eV (1.8% of its energy). Nothing else leaves within 453 fs. Once relaxed, atoms of the slab that have moved by over 1 Å: 6 Si and 7 F (the deepest began 4.9 Å beneath the host's top), of which 2 took a like atom's place. The furthest move is 3.39 Å. Bonds between its remaining atoms that are broken: 7 Si–Si and 3 Si–F. New ones: 7 Si–Si and 3 Si–F (1.58 to 2.46 Å). Its own record lists a doubt.", "r²SCAN": 1.8, "PBEsol": 1.5, "RPBE": 2.0}]}, {"quantity": "the projectile's greatest depth beneath the top layer of Si atoms, in Å", "methods_and_checks": ["Each value is from one trajectory of a neutral atom into a slab at rest, by Born–Oppenheimer dynamics in VASP in the functional that is named. It hasn't been checked against measurements. That layer's height is the one above which the slab at rest has about one such atom per 30 Å²."], "members": [{"member": "Si(100)-(2×1), with one Br on each dimer atom", "note": "Its highest Si, which is bonded to 3 Si and 1 Br, lies 0.0 Å above that layer, and its highest atom of any kind 2.1 Å. Its own record lists a doubt.", "r²SCAN": -0.51}, {"member": "Si(100)-(2×1), with one Cl on each dimer atom", "note": "Its highest Si, which is bonded to 3 Si and 1 Cl, lies 0.0 Å above that layer, and its highest atom of any kind 1.9 Å. Its own record lists a doubt.", "r²SCAN": -0.34}, {"member": "Si(100)-(2×1), with one F on each dimer atom", "note": "Its highest Si, which is bonded to 3 Si and 1 F, lies 0.0 Å above that layer, and its highest atom of any kind 1.5 Å. Its own record lists a doubt.", "r²SCAN": 0.15}, {"member": "bare Si(100), with buckled dimers (p(2×2))", "note": "Its highest Si, which is bonded to 3 Si, lies 0.0 Å above that layer, and its highest atom of any kind 0.0 Å. Its own record lists a doubt.", "r²SCAN": 0.77}, {"member": "bare Si(100), with buckled dimers (p(2×2)), after adding 13.5 F per nm²", "note": "Its highest Si, which is bonded to 2 Si and 2 F, lies 0.2 Å above that layer, and its highest atom of any kind 1.2 Å. Its own record lists a doubt.", "r²SCAN": -1.07, "PBEsol": -1.1, "RPBE": -1.11}]}, {"quantity": "the greatest kinetic energy of any of the slab's atoms, in eV", "methods_and_checks": ["Each value is from one trajectory of a neutral atom into a slab at rest, by Born–Oppenheimer dynamics in VASP in the functional that is named. It hasn't been checked against measurements."], "members": [{"member": "Si(100)-(2×1), with one Br on each dimer atom", "note": "Its own record lists a doubt.", "r²SCAN": 32.91}, {"member": "Si(100)-(2×1), with one Cl on each dimer atom", "note": "Its own record lists a doubt.", "r²SCAN": 37.91}, {"member": "Si(100)-(2×1), with one F on each dimer atom", "note": "Its own record lists a doubt.", "r²SCAN": 36.98}, {"member": "bare Si(100), with buckled dimers (p(2×2))", "note": "Its own record lists a doubt.", "r²SCAN": 65.89}, {"member": "bare Si(100), with buckled dimers (p(2×2)), after adding 13.5 F per nm²", "note": "Its own record lists a doubt.", "r²SCAN": 44.13, "PBEsol": 44.55, "RPBE": 43.71}]}, {"quantity": "the potential energy at the step with the greatest force on the projectile, in eV", "methods_and_checks": ["Single points in VASP on structures from one r²SCAN trajectory for each member, counted from the slab at rest and the projectile far away. All the methods share those structures, and what an impact leaves is partly chance, so their agreement doesn't make a jump between members a trend. No such energy has been checked against a measurement."], "members": [{"member": "Si(100)-(2×1), with one Br on each dimer atom", "note": "Its own record lists a doubt.", "r²SCAN": 35.13, "r²SCAN+rVV10": 34.97, "PBEsol": 33.8, "RPBE": 35.32}, {"member": "Si(100)-(2×1), with one Cl on each dimer atom", "note": "Its own record lists a doubt.", "r²SCAN": 26.18, "r²SCAN+rVV10": 26.0, "PBEsol": 24.89, "RPBE": 26.22}, {"member": "Si(100)-(2×1), with one F on each dimer atom", "note": "Its own record lists a doubt.", "r²SCAN": 21.99, "r²SCAN+rVV10": 21.84, "PBEsol": 20.97, "RPBE": 22.22}, {"member": "bare Si(100), with buckled dimers (p(2×2))", "note": "Its own record lists a doubt.", "r²SCAN": 29.7, "r²SCAN+rVV10": 29.57, "PBEsol": 29.0, "RPBE": 30.29}, {"member": "bare Si(100), with buckled dimers (p(2×2)), after adding 13.5 F per nm²", "note": "Its own record lists a doubt.", "r²SCAN": 36.94, "r²SCAN+rVV10": 36.8, "PBEsol": 35.79, "RPBE": 37.44}], "agreement": {"margin": 0.2, "all methods": {"on_each_member's_sign": {"agree": 5, "disagree": 0}, "on_each_pair's_order": {"agree": 10, "disagree": 0}}, "r²SCAN+rVV10 against r²SCAN": {"on_each_member's_sign": {"agree": 5, "disagree": 0}, "on_each_pair's_order": {"agree": 10, "disagree": 0}, "mean_difference": -0.152, "mean_absolute_difference_as_percent_of_the_mean_size": 0.5, "mean_absolute_difference_in_changes_between_members_as_percent_of_their_mean_size": 0.3}, "PBEsol against r²SCAN": {"on_each_member's_sign": {"agree": 5, "disagree": 0}, "on_each_pair's_order": {"agree": 10, "disagree": 0}, "mean_difference": -1.1, "mean_absolute_difference_as_percent_of_the_mean_size": 3.7, "mean_absolute_difference_in_changes_between_members_as_percent_of_their_mean_size": 3.9}, "RPBE against r²SCAN": {"on_each_member's_sign": {"agree": 5, "disagree": 0}, "on_each_pair's_order": {"agree": 10, "disagree": 0}, "mean_difference": 0.31, "mean_absolute_difference_as_percent_of_the_mean_size": 1.0, "mean_absolute_difference_in_changes_between_members_as_percent_of_their_mean_size": 3.6}}}, {"quantity": "the lasting energy of the relaxed slab and of all that left it, in eV", "methods_and_checks": ["Single points in VASP on structures from one r²SCAN trajectory for each member, counted from the slab at rest and the projectile far away. All the methods share those structures, and what an impact leaves is partly chance, so their agreement doesn't make a jump between members a trend. No such energy has been checked against a measurement. The periodic cells are small, which can change what leaves and the damage. Such cells were tested against much larger ones with Ar, on a learned potential. Where either cell lost an atom off its top, both lost as many in about 70%. The counts of broken bonds differed by 28% of their mean. Bonds are judged by distance."], "members": [{"member": "Si(100)-(2×1), with one Br on each dimer atom", "note": "It's left out, since recoils collided across the periodic cell's side. Its own record lists a doubt."}, {"member": "Si(100)-(2×1), with one Cl on each dimer atom", "note": "One k-point couples the damage to its periodic images, so each method's value includes +0.55 eV, by which a shifted 2×2 mesh changes r²SCAN's on the same structures. Its own record lists a doubt.", "r²SCAN": 11.13, "r²SCAN+rVV10": 11.12, "PBEsol": 10.19, "RPBE": 10.61}, {"member": "Si(100)-(2×1), with one F on each dimer atom", "note": "One k-point couples the damage to its periodic images, so each method's value includes +1.69 eV, by which a shifted 2×2 mesh changes r²SCAN's on the same structures. Its own record lists a doubt.", "r²SCAN": 17.52, "r²SCAN+rVV10": 17.25, "PBEsol": 14.57, "RPBE": 16.33}, {"member": "bare Si(100), with buckled dimers (p(2×2))", "note": "One k-point couples the damage to its periodic images, so each method's value includes +1.90 eV, by which a shifted 2×2 mesh changes r²SCAN's on the same structures. Its own record lists a doubt.", "r²SCAN": 10.95, "r²SCAN+rVV10": 10.7, "PBEsol": 8.06, "RPBE": 9.9}, {"member": "bare Si(100), with buckled dimers (p(2×2)), after adding 13.5 F per nm²", "note": "One k-point couples the damage to its periodic images, so each method's value includes +0.45 eV, by which a shifted 2×2 mesh changes r²SCAN's on the same structures. Its own record lists a doubt.", "r²SCAN": 6.28, "r²SCAN+rVV10": 6.25, "PBEsol": 5.55, "RPBE": 6.14}], "agreement": {"margin": 0.3, "all methods": {"on_each_member's_sign": {"agree": 4, "disagree": 0}, "on_each_pair's_order": {"agree": 5, "disagree": 0, "too_close_to_tell": 1}}, "r²SCAN+rVV10 against r²SCAN": {"on_each_member's_sign": {"agree": 4, "disagree": 0}, "on_each_pair's_order": {"agree": 5, "disagree": 0, "too_close_to_tell": 1}, "mean_difference": -0.14, "mean_absolute_difference_as_percent_of_the_mean_size": 1.2, "mean_absolute_difference_in_changes_between_members_as_percent_of_their_mean_size": 2.9}, "PBEsol against r²SCAN": {"on_each_member's_sign": {"agree": 4, "disagree": 0}, "on_each_pair's_order": {"agree": 5, "disagree": 0, "too_close_to_tell": 1}, "mean_difference": -1.88, "mean_absolute_difference_as_percent_of_the_mean_size": 16.4, "mean_absolute_difference_in_changes_between_members_as_percent_of_their_mean_size": 25.4}, "RPBE against r²SCAN": {"on_each_member's_sign": {"agree": 4, "disagree": 0}, "on_each_pair's_order": {"agree": 5, "disagree": 0, "too_close_to_tell": 1}, "mean_difference": -0.725, "mean_absolute_difference_as_percent_of_the_mean_size": 6.3, "mean_absolute_difference_in_changes_between_members_as_percent_of_their_mean_size": 10.9}}}]}